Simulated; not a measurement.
{"formula": "AmCl5", "space_group": "P-1", "property": "electric field gradients and quadrupole couplings", "method": {"name": "r²SCAN+rVV10", "program": "dft", "known_error": "In our tests on 74 crystals, none a known magnet or with a U, 83 quadrupole couplings lay typically 10% from the measured ones, but small ones can be far off, and in four salts with nearly degenerate d orbitals Fe's Mössbauer splittings were mostly 1.6 to 3 times too large."}, "notes": ["The gradients are for atoms at rest. Vzz is the tensor's principal value of largest size. A coupling is the size of eQVzz/h, for the isotope's tabulated quadrupole moment Q (Stone, IAEA, INDC(NDS)-0833, 2021). A site's number counts its element's sites in the structure's order.", "Spin–orbit coupling is left out, which can move the gradients at and beside Am. In our tests it moved some heavy elements' by next to nothing, and Bi's in Bi₂Se₃ by over half.", "The gradients are those of the magnetic state, whose order, uneven filling of the orbitals or slight distortion can give a site a gradient or an asymmetry that the structure's symmetry forbids. Where it makes a site's atoms differ, the largest is given. An NQR line leaves out the hyperfine field of that order, which would split it.", "The remaining notes are on the crystal's structure and ground state.", "Nearly all the compounds of Am from which the hull is built are copies of like elements' compounds, so a missing competing phase is likelier than usual.", "A partly filled 5f shell has several states in r²SCAN, and a calculation can end in one that is up to 0.1 eV per atom above the lowest, with another gap and another ranking of the magnetic orders. In our tests against measurement, r²SCAN bound trivalent americium too weakly, by about 0.8 eV for each Am atom, and tetravalent by 0.4. So it can make americium divalent where it really isn't.", "r²SCAN puts the filled 5f levels of americium too high and the empty ones too low, so the real gap may be much wider than r²SCAN's, as it was by 1.5 to 2 eV in our tests of three dioxides.", "The ground state's two gaps alone don't show whether spin–orbit coupling has inverted the bands.", "With spin–orbit coupling a gap in r²SCAN+rVV10 is usually too narrow, unless the bands are inverted, so it needn't be nearer the real one than the gap without.", "r²SCAN+rVV10 can choose the wrong magnetic order, or give one to a crystal that really has none."], "caution": "Some of these results are doubtful; see the notes after them.", "structure": {"cell": {"a": 4.405, "b": 5.453, "c": 6.872, "alpha": 103.03, "beta": 87.44, "gamma": 94.54}, "sites": [["Am", "1a", 0, 0, 0], ["Cl", "1c", 0, 0.5, 0], ["Cl", "2i", 0.1384, 0.3569, 0.4449], ["Cl", "2i", 0.5127, 1.0338, 0.7622]], "relaxed_in": "r²SCAN+rVV10", "starting_structure": "a guess, made by putting other elements into another crystal's structure, with its cell estimated from like compounds, by learned potentials and a fit to DFT's volumes"}, "values": {"sites": {"Am": {"Vzz_1e21_V_per_m2": null}, "Cl1": {"Vzz_1e21_V_per_m2": 9.31, "asymmetry": 0.31, "Vzz_axis": "along b (towards a neighbouring Am)", "isotope": "35Cl", "quadrupole_coupling_size_MHz": 18.4, "highest_NQR_line_MHz": 9.35}, "Cl2": {"Vzz_1e21_V_per_m2": 51.2, "asymmetry": 0.11, "Vzz_axis": "towards a neighbouring Cl", "isotope": "35Cl", "quadrupole_coupling_size_MHz": 101, "highest_NQR_line_MHz": 50.6}, "Cl3": {"Vzz_1e21_V_per_m2": 5.28, "asymmetry": 0.93, "Vzz_axis": "at 31° to its shortest bond (to Am)", "isotope": "35Cl", "quadrupole_coupling_size_MHz": 10.4, "highest_NQR_line_MHz": 5.92}}}, "ground_state": {"method": "r²SCAN+rVV10", "program": "dft", "energy_above_hull_meV_per_atom": 70, "magnetic_order": "ferromagnetic", "kind_of_order_is_decided_in_this_method": false}, "notes_on_the_results": {"notes": ["In 10²¹ V/m², Vzz comes out as +30.7 (asymmetry 0.14) at Am. That isn't given as a value, since the f shell may be partly filled, and this calculation can't be relied on for which of its orbitals are filled.", "By Löwdin's projections, Cl1's p orbital along the axis of Vzz holds 1.70 electrons, and the two across it 1.85 each on average; Cl2's p orbital along the axis of Vzz holds 1.11 electrons, and the two across it 1.94 each on average; Cl3's p orbital along the axis of Vzz holds 1.72 electrons, and the two across it 1.81 each on average. These counts move charge from anions to cations, so they compare only between sites with like neighbours, and to about 0.03 electron. In our tests such counts followed large changes of a gradient, but not always those of about 10%.", "Where the asymmetry is near 1, Vzz's sign and axis say little.", "The remaining notes are on the crystal's structure and ground state.", "The crystal's relaxation moved far from the starting structure.", "The crystal's strongest bonds, judged by their lengths, formed layers before its relaxation, and now form a three-dimensional network.", "The ground state's moments on americium are the spins alone, without the orbital moments that spin–orbit coupling brings. The real moments on americium, and their order, may be quite different, or they may vanish.", "The magnetic order is undecided, since the lowest states are too close to rank with confidence.", "The gap depends on the order: in r²SCAN+rVV10 and on the same k-points, another state, with opposed spins and no net moment, has a gap that is 0.08 eV wider."]}, "run_times": {"this_property": ["r²SCAN+rVV10 single point with electric field gradients (6 atoms, 280 k-points, spin-polarised): 21 s on 16 vCPUs (AMD EPYC).", "r²SCAN+rVV10 single point (6 atoms, 280 k-points, spin-polarised): 38 s on 16 vCPUs (Intel Xeon).", "Together these used 16 vCPU-minutes."]}}